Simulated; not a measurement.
{"formula": "Y3FeC3", "space_group": "Cmcm", "property": "magnetic ground state among collinear orders", "method": {"name": "r²SCAN", "program": "dft", "known_error": "On metals of V to Ni other than oxides and halides in our tests, it told rightly whether a magnet has a net moment or is an antiferromagnet in 82 of 96, made strong magnets' net moments 14% too large on average, and gave moments to 13 of 22 that have no magnetic order. Its competing phases and elements may have used any of our builds. Put on one zero, their energies agreed within 0.13 meV per atom in nine of ten, but about one magnetic run in fifty ended in another state."}, "notes": ["The moments are spins alone, and a site's is that within a sphere whose radius is about 0.4 of its atom's shortest bond.", "A label such as Y1 counts that element's sites, in the structure's order.", "r²SCAN puts the magnetic metals Cr, Fe and Co too low in energy beside many of their compounds, so one that has been made can seem unstable, most of all where that element is among its competing phases.", "Plain r²SCAN's moments in the antiferromagnetic metals that we tested were about right where the measured ones are large, but 1 to 2 μB too high where those are about 2 μB or less. Plain r²SCAN also gives moments, small or large, to many metals that have no magnetic order."], "caution": "Some of these results are doubtful; see the notes after them.", "structure": {"cell": {"a": 8.47, "b": 10.292, "c": 5.093}, "sites": [["Y", "4c", 0, 0.1083, 0.25], ["Y", "8g", 0.2119, 0.3793, 0.25], ["Fe", "4c", 0, 0.6983, 0.25], ["C", "4c", 0, 0.8755, 0.25], ["C", "8g", 0.1984, 0.6288, 0.25]], "relaxed_in": "r²SCAN", "starting_structure": "a calculated one from the Alexandria database"}, "values": {"magnetic_order": "antiferromagnetic", "kind_of_order_is_decided_in_this_method": true, "net_moment_μB_per_formula_unit": 0.0, "site_moments_μB": {"Y1": [0.05, -0.05], "Y2": [0.03, -0.03], "Fe": [1.52, -1.52], "C1": [0.05, -0.05], "C2": [0.05, -0.05]}, "list_of_orders": [{"order": "the ground state's order (spins opposed in all of the Fe–Fe pairs at 4.82 Å, all at 5.05 Å and none at 5.09 Å)", "energy_meV_per_magnetic_atom": -80}, {"order": "spins opposed in all of the Fe–Fe pairs at 4.82 Å, none at 5.05 Å and none at 5.09 Å", "energy_meV_per_magnetic_atom": -44}, {"order": "spins opposed in none of the Fe–Fe pairs at 4.82 Å, half at 5.05 Å and none at 5.09 Å", "energy_meV_per_magnetic_atom": -43}, {"order": "spins opposed in none of the Fe–Fe pairs at 4.82 Å, all at 5.05 Å and none at 5.09 Å", "energy_meV_per_magnetic_atom": -34}, {"order": "parallel spins", "energy_meV_per_magnetic_atom": 0}]}, "ground_state": {"method": "r²SCAN", "program": "dft", "energy_above_hull_meV_per_atom": 53}, "notes_on_the_results": {"notes": ["By their coarse meshes of k-points, the list's energies can be several meV off.", "Spins are opposed in all of the Fe–Fe pairs at 4.81 Å and in all at 5.05 Å. The spins form alternating (110) layers, 2.6 to 3.9 Å apart.", "This is the lowest state found from 15 collinear starts. The list's distances and energies, per Fe, are from rougher runs with fewer k-points, on the structure relaxed from parallel spins. With the two compared states relaxed and with the full k-points, this state lies 83 meV per Fe below parallel spins. The list leaves out further states, from −34 up."]}}